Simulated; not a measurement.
{"formula": "In3O2F5", "space_group": "Pnma", "property": "lattice thermal conductivity", "of": {"temperature_K": 600}, "method": {"name": "the phonons' Boltzmann equation with three-phonon, four-phonon and isotope scattering, and wave-like tunnelling between branches, on forces from r²SCAN", "program": "The DFT code, phono3py 4.13 and FourPhonon 1.3, with our own scripts for the force constants", "known_error": "In our test of r²SCAN near 300 K on 7 crystals with such strongly damped phonons, it was typically a factor of 1.4 from the measured value, and mostly too low."}, "notes": ["The crystal is taken as perfectly ordered, and any mixing of its elements on one kind of site, as in a solid solution, would usually lower the conductivity, and greatly if their masses differ widely.", "The conductivity is a mean over directions, for the perfect lattice as it is at 0 K, whether or not that survives to this temperature.", "The force constants were fitted to the forces in 36 randomly displaced supercells, with Born charges found by perturbation theory with r²SCAN.", "The strongest bonds set the cubic forces' share, which says little of a loosely held atom.", "The carriers' medians are weighted by the heat that each mode carries, and that of the free path needn't be the product of the other two. These medians follow whichever modes still carry the heat, so more scattering can raise them.", "Branches are counted from the lowest at each wavevector.", "The phonons' mesh has 105 wavevectors, and a listed mode's share of the heat is that of all its equivalent wavevectors together. The modes nearest Γ also stand for the longer waves that the mesh misses, so their shares, and those of the lowest frequencies, depend on the mesh.", "Tunnelling between branches is in the conductivity, and is left out of the shares of the heat and of the medians.", "An element's sites are numbered in the order in which the structure lists them.", "Wavevectors q are in the reciprocal axes of the conventional cell.", "The remaining notes are on the crystal's structure and ground state.", "The gap of an oxide of Zn, Cd, In or tetravalent Sn in r²SCAN is often half the real one."], "caution": "Some of these results are doubtful; see the notes after them.", "structure": {"cell": {"a": 5.444, "b": 16.802, "c": 5.109}, "sites": [["In", "4c", 0.2317, 0.25, 0.0481], ["In", "8d", 0.1665, 0.0961, 0.4598], ["O", "8d", 0.0443, 0.6682, 0.7979], ["F", "4c", 0.0937, 0.25, 0.6574], ["F", "8d", 0.1238, 0.5132, 0.7107], ["F", "8d", 0.1657, 0.6214, 0.3194]], "relaxed_in": "r²SCAN", "starting_structure": "a guess, made by putting other elements into another crystal's structure, and relaxing or resizing it with learned potentials"}, "values": {"conductivity_W_per_m_K": 1.9, "conductivity_by_axis_W_per_m_K": {"a": 2.4, "b": 1.6, "c": 1.8}, "isotopically_pure_conductivity_W_per_m_K": 1.9, "conductivity_in_100_nm_grains_W_per_m_K": 1.8, "conductivity_by_axis_within_one_100_nm_grain_W_per_m_K": {"a": 2.2, "b": 1.5, "c": 1.7}, "frequency_below_which_heat_is_carried_in_100_nm_grains_cm-1": {"50%": 71, "90%": 235}, "percent_of_heat_by_the_lowest_three_branches_in_100_nm_grains": 47, "lattice_thermal_diffusivity_mm2_per_s": 0.57, "isochoric_heat_capacity_MJ_per_m3_K": 3.37, "heat_carriers": {"median_free_path_nm": 6.2, "median_speed_km_per_s": 2.5, "median_lifetime_ps": 2.0, "percent_of_heat_capacity_that_carries_half_the_heat": 0.85}, "frequency_below_which_heat_is_carried_cm-1": {"50%": 67, "90%": 212}, "percent_of_heat_by_frequency_cm-1": {"0 to 50": 38, "50 to 100": 38, "100 to 150": 10, "150 to 200": 4, "200 to 250": 2, "250 to 300": 1, "300 to 350": 1, "350 to 400": 2, "over 400": 4}, "percent_of_heat_by_branch": {"1": 14, "2": 24, "3": 11, "4": 6, "5": 4, "6": 7, "7 to 120": 33}, "modes_that_carry_the_most_heat": [{"branch": 2, "at": "q = (1/5, 0, 1/7)", "equivalent_wavevectors": 4, "frequency_cm-1": 45, "speed_km_per_s": 2.8, "lifetime_ps": 8.5, "percent_of_heat": 4.0}, {"branch": 2, "at": "q = (1/5, 1/3, 1/7)", "equivalent_wavevectors": 8, "frequency_cm-1": 48, "speed_km_per_s": 2.7, "lifetime_ps": 5.1, "percent_of_heat": 3.8}, {"branch": 3, "at": "q = (0, 0, 1/7)", "equivalent_wavevectors": 2, "frequency_cm-1": 49, "speed_km_per_s": 4.8, "lifetime_ps": 5.3, "percent_of_heat": 3.5}, {"branch": 6, "at": "q = (1/5, 0, 0)", "equivalent_wavevectors": 2, "frequency_cm-1": 71, "speed_km_per_s": 5.0, "lifetime_ps": 3.0, "percent_of_heat": 3.1}, {"branch": 6, "at": "q = (1/5, 1/3, 0)", "equivalent_wavevectors": 4, "frequency_cm-1": 76, "speed_km_per_s": 4.8, "lifetime_ps": 1.8, "percent_of_heat": 2.7}, {"branch": 2, "at": "q = (0, 0, 1/7)", "equivalent_wavevectors": 2, "frequency_cm-1": 32, "speed_km_per_s": 3.3, "lifetime_ps": 8.3, "percent_of_heat": 2.7}, {"branch": 2, "at": "q = (0, 1/3, 1/7)", "equivalent_wavevectors": 4, "frequency_cm-1": 36, "speed_km_per_s": 3.1, "lifetime_ps": 5.4, "percent_of_heat": 2.5}, {"branch": 2, "at": "q = (0, 1/3, 0)", "equivalent_wavevectors": 2, "frequency_cm-1": 18, "speed_km_per_s": 2.6, "lifetime_ps": 19, "percent_of_heat": 2.5}], "heat_capacity_weighted_anharmonic_linewidth_percent_of_frequency": 7.5, "cubic_forces_at_classical_thermal_displacements_percent_of_harmonic": 22, "four_phonon_percent_of_heat_carrying_phonons_scattering": 13, "tunnelling_percent_of_conductivity": 45}, "ground_state": {"method": "r²SCAN", "program": "dft", "energy_above_hull_meV_per_atom": 9, "magnetic_order": "none"}, "notes_on_the_results": {"notes": ["The conductivity would be 9% higher without four-phonon scattering, and unchanged in the relaxation-time approximation.", "Our own correction for the longest sound waves, which phono3py's mesh samples poorly, gives 10% of the conductivity.", "The grains' walls are taken to scatter every phonon. The conductivity in grains includes 0.86 W/(m K) of tunnelling, which was calculated again with the walls' scattering added to the modes' widths. The values by axis within one grain include tunnelling.", "Tunnelling isn't calculated again for the mean values without four-phonon scattering and with one isotope of each element, but is held at 0.86 W/(m K).", "By the fitted force constants, the lowest optical mode at Γ is 42 cm⁻¹, moving the atoms mostly along c, with 73% of its kinetic energy on In (68% on In2) and 23% on F (13% on F2); and the lowest mode of the waves that double the cell, at q = (0, 1/2, 0), is 23 cm⁻¹, moving the atoms mostly along c, with 73% of its kinetic energy on In (51% on In2 and 22% on In1) and 20% on F. Under 40 cm⁻¹ the fit can be off by tens of cm⁻¹, and can hide a weak instability. A mode can be low because its atoms are heavy, so these shares needn't show which atom is held most loosely.", "At 600 K its phonons are strongly damped. Heat then also shifts their frequencies, which is left out, and can change the value by a third or more.", "A separate calculation of its harmonic spectrum, by frozen waves, found no imaginary mode at its own wavevectors."]}, "run_times": {"this_property": ["Drawing of randomly displaced supercells: 4 s on 4 vCPUs (AMD EPYC).", "r²SCAN single point, 40 runs: from 11 s (120 atoms, 4 k-points) to 70 s (200 atoms, 4 k-points) on 16 vCPUs, summing to 16 min.", "r²SCAN DFPT permittivity and Born charges with their ground state (40 atoms, 32 k-points, further k-points of its own for the field's response): 1.9 min on 16 vCPUs (AMD EPYC).", "phono3py and FourPhonon, phonon Boltzmann transport with three-phonon scattering and randomly sampled four-phonon processes, after a fit of force constants to given forces (40 atoms, 105 three-phonon q-points): 8.8 min on 16 vCPUs (Intel Xeon).", "Together these used 7.1 vCPU-hours."]}}